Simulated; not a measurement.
{"formula": "Sr2SeO5", "space_group": "I4mm", "property": "elastic stiffness", "method": {"name": "r²SCAN, from the stresses under small strains with the atoms relaxed, at 0 K", "program": "dft", "known_error": "In our tests of r²SCAN on semiconductors and insulators without moments, the bulk modulus was typically 6% from the measured one (167 crystals), and the shear modulus 4%, mostly too high (57)."}, "notes": ["The remaining notes are on the crystal's structure and ground state.", "The gap in r²SCAN is typically 20 to 30% too narrow, by our tests."], "caution": "Some of these results are doubtful; see the notes after them.", "values": {"bulk_modulus_GPa": null, "shear_modulus_GPa": null, "young_modulus_GPa": null, "poisson_ratio": null, "elastically_stable": null, "elastic_constants_GPa": null, "density_g_per_cm3": 4.67}, "structure": {"cell": {"a": 5.742, "c": 7.209}, "sites": [["Sr", "4b", 0, 0.5, 0], ["Se", "2a", 0, 0, 0.2314], ["O", "2a", 0, 0, 0.0017], ["O", "8c", 0.2128, 0.2128, 0.2826]], "relaxed_in": "r²SCAN", "starting_structure": "a calculated one from the Alexandria database"}, "ground_state": {"method": "r²SCAN", "program": "dft", "energy_above_hull_meV_per_atom": 89, "magnetic_order": "none"}, "notes_on_the_results": {"notes": ["A strain of about 1% moves atoms by up to 0.19 Å, too far for the stresses to be taken as linear in it, so there are no reliable elastic constants. The crystal is very soft along that motion, or unstable. Atoms of the site O2, counting that element's sites in the structure's order, move furthest, one of them roughly along [012], under the strain ε₃ = +1%, ε₆ = −1.5% (x along a and y in the plane of a and b).", "A linear fit to the stresses all the same gives, in GPa, C₁₁ = 124, C₁₂ = 40.5, C₁₃ = 31.2, C₃₃ = 75.9, C₄₄ = 28.9, C₆₆ = −86.7 (atoms relaxed under strains of about 1%, x along a and y in the plane of a and b). By those the crystal would be mechanically unstable, but such a fit can't show that it is. These numbers may be far off, and don't count as results."]}, "run_times": {"this_property": ["r²SCAN relaxation in a fixed cell for the elastic constants, 4 runs (8 atoms, 144 k-points): from 26 s to 34 s (both of those: 7 steps) on 4 vCPUs (AMD EPYC), summing to 2.0 min."]}}